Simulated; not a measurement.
{"formula": "V2OF5", "space_group": "P1", "property": "relaxed structure and formation energy", "method": {"name": "r²SCAN+U (U = 1 eV on V)", "program": "dft", "known_error": "On oxides and halides with a U in our tests, it missed measured formation enthalpies by 0.03 eV per atom and volumes by 1% on average. Its competing phases and elements may have used any of our builds. Put on one zero, their energies agreed within 0.13 meV per atom in nine of ten, but about one magnetic run in fifty ended in another state."}, "notes": ["The hull is built from a list of measured and predicted phases of these elements, in the same method. Most of those were relaxed by a learned potential and then loosely by DFT, which in a few left the potential's cell as it was.", "The energies of the metals with a U, and of O₂, F₂ and Cl₂, each have a shift that is fitted to measured formation enthalpies.", "In our tests on fluorides of Cr and Co, the method favoured the metal's higher valence by about 0.2 eV per metal atom, which bears on the energy above the hull.", "A label such as V1 counts that element's sites, in the structure's order.", "The formation energy is relative to V's fitted energy, O₂'s fitted energy and F₂'s fitted energy.", "In our tests on five chlorides and bromides, the gap in r²SCAN with a U was up to 1.5 eV too narrow. We have tested no fluoride, whose gap may be several eV too narrow.", "r²SCAN+U can choose the wrong magnetic order, or give one to a crystal that really has none."], "caution": "Some of these results are doubtful; see the notes after them.", "values": {"formation_energy_eV_per_atom": -3.034, "energy_above_hull_meV_per_atom": 6, "band_gap_eV": 1.28, "gap_is_direct": false, "least_direct_gap_eV": 1.37, "density_g_per_cm3": 3.54, "volume_Å3_per_atom": 12.49, "magnetic_order": "ferromagnetic", "kind_of_order_is_decided_in_this_method": true, "net_moment_μB_per_formula_unit": 3.0, "dimensions_of_bonding": 3, "is_polar": true, "nearest_neighbours_Å": {"V–O": 1.64, "V–F": 1.89}, "neighbours": {"V1, V2 and V6": "1 O at 1.64 Å and 5 F at 1.93 to 2.01 Å [VOF₅ octahedron, uneven bonds, angles 83 to 100°]", "V3, V4 and V5": "5 F at 1.89 to 1.98 Å and 1 O at 1.94 to 1.96 Å [VF₅O octahedron]", "O1, O2 and O3": "2 V (1 at 1.64 and 1 at 1.94 to 1.96 Å) (155° apart)", "F1, F2, F3, F4, F5, F6, F7, F8, F9, F10, F11, F12, F13, F14 and F15": "2 V at 1.89 to 2.01 Å (142 to 151° apart)"}, "shortest_distances_of_other_pairs_Å": {"V–V": 3.49}, "lowest_mixture_of_other_formulas": [{"formula": "V4OF11", "space_group": "C2", "share_of_atoms": 0.5, "formation_energy_eV_per_atom": -3.117, "structure_is_from": "the Materials Project"}, {"formula": "V4O3F9", "space_group": "P1", "share_of_atoms": 0.5, "formation_energy_eV_per_atom": -2.96, "structure_is_from": "the Materials Project"}], "energy_above_that_mixture_meV_per_atom": 4}, "structure": {"cell": {"a": 5.105, "b": 5.292, "c": 11.549, "alpha": 99.9, "beta": 102.48, "gamma": 90.26}, "sites": [["V", "1a", 0, 0, 0], ["V", "1a", 0.1305, 0.1648, 0.3324], ["V", "1a", 0.3171, 0.3588, 0.6627], ["V", "1a", 0.479, 0.525, 0.9968], ["V", "1a", 0.649, 0.6924, 0.3313], ["V", "1a", 0.8002, 0.8356, 0.6673], ["O", "1a", 0.1896, 0.7552, 0.0229], ["O", "1a", 0.6312, 0.5897, 0.6895], ["O", "1a", 0.9615, 0.9197, 0.3551], ["F", "1a", 0.005, 0.9521, 0.829], ["F", "1a", 0.1014, 0.644, 0.6275], ["F", "1a", 0.294, 0.4405, 0.8291], ["F", "1a", 0.302, 0.2437, 0.0335], ["F", "1a", 0.3235, 0.4644, 0.2995], ["F", "1a", 0.3374, 0.2698, 0.4962], ["F", "1a", 0.4297, 0.9737, 0.2911], ["F", "1a", 0.5306, 0.0785, 0.7004], ["F", "1a", 0.6237, 0.7873, 0.4957], ["F", "1a", 0.6585, 0.8101, 0.9601], ["F", "1a", 0.6661, 0.6056, 0.1631], ["F", "1a", 0.7725, 0.2988, 0.964], ["F", "1a", 0.8635, 0.411, 0.3683], ["F", "1a", 0.9555, 0.1186, 0.162], ["F", "1a", 0.9899, 0.1318, 0.6294]], "relaxed_in": "r²SCAN+U (U = 1 eV on V)", "before_relaxation": {"source": "a calculated one from the Materials Project", "space_group": "P1", "cell": {"a": 5.077, "b": 5.281, "c": 11.53, "alpha": 99.84, "beta": 102.37, "gamma": 90.34}, "sites": [["V", "1a", 0, 0, 0], ["V", "1a", 0.1344, 0.1666, 0.3326], ["V", "1a", 0.3239, 0.3608, 0.6639], ["V", "1a", 0.4767, 0.5264, 0.998], ["V", "1a", 0.6559, 0.6952, 0.3323], ["V", "1a", 0.8035, 0.8367, 0.6672], ["O", "1a", 0.1963, 0.7498, 0.0226], ["O", "1a", 0.6266, 0.5851, 0.6891], ["O", "1a", 0.9576, 0.9155, 0.3548], ["F", "1a", 0.0098, 0.9517, 0.8292], ["F", "1a", 0.1026, 0.6411, 0.6264], ["F", "1a", 0.2937, 0.4381, 0.829], ["F", "1a", 0.3053, 0.2418, 0.0348], ["F", "1a", 0.327, 0.4665, 0.2991], ["F", "1a", 0.3418, 0.2677, 0.497], ["F", "1a", 0.4316, 0.9721, 0.2899], ["F", "1a", 0.5297, 0.0764, 0.701], ["F", "1a", 0.6222, 0.7863, 0.4955], ["F", "1a", 0.6595, 0.8064, 0.9582], ["F", "1a", 0.6701, 0.6039, 0.1636], ["F", "1a", 0.7705, 0.2992, 0.9636], ["F", "1a", 0.8634, 0.4099, 0.3692], ["F", "1a", 0.9538, 0.117, 0.1618], ["F", "1a", 0.9928, 0.1331, 0.6288]]}}, "notes_on_the_results": {"notes": ["DFT reaches this structure both by itself and after a learned potential has taken the relaxation's first steps. No distortion of lower symmetry was looked for, except any that an order of spins or orbitals brings, so the crystal may be unstable against one.", "Through its 1 O and 5 F, each V shares corners with 6 V (V–O/F–V 142 to 155°).", "The crystal lies 6 meV per atom above another structure of this formula, one from the Materials Project in space group P3_2. That structure has a formation energy of −3.040 eV per atom and 12.5 Å³ per atom, and is listed with 24 atoms in its primitive cell. On its own mesh of k-points, that structure's gap is 1.5 eV in r²SCAN+U (a full calculation may find another magnetic order, and a gap that differs by about 1 eV).", "Occupations of the d shells' natural orbitals, out of 1 for each spin, with U = 1 eV on V: V1, majority 0.98, 0.36, 0.35, 0.29, 0.19 and minority 0.28, 0.18 × 3, 0.07; V2, majority 0.98, 0.37, 0.35, 0.30, 0.19 and minority 0.28, 0.18 × 2, 0.17, 0.07; V3, majority 0.95 × 2, 0.21, 0.20, 0.14 and minority 0.19, 0.18, 0.09, 0.07 × 2; V4, majority 0.95 × 2, 0.21, 0.20, 0.14 and minority 0.19, 0.18, 0.09, 0.07 × 2. Other sites are left out.", "The electrons with a U may settle in several states, and this is the lowest that a search found in this cell.", "The band gap is indirect, from the zone-boundary point k = (0.5, −0.5, 0) to Γ. Both edges of the gap belong to the majority spin. The least direct gap within one spin lies at a point near k = (0.31, 0.43, 0.1). Here k is in the reciprocal axes of the conventional cell."]}, "run_times": {"relaxation_and_ground_state": ["The learned potential PET-OMat, first guess at the structure, which DFT may not use (24 atoms): 11 s on 4 vCPUs (AMD EPYC).", "r²SCAN+U single point, 63 runs (spin-polarised): from 10 s (24 atoms, 24 k-points, light settings) to 5.5 min (48 atoms, 84 k-points) on 16 vCPUs, summing to 62 min.", "r²SCAN+U single point (24 atoms, 36 k-points, light settings): 49 s on 4 vCPUs (Intel Xeon).", "r²SCAN+U search for the lowest filling of the orbitals, 3 runs (24 atoms, spin-polarised, light settings): from 83 s (12 k-points) to 11 min (9 k-points) on 4 vCPUs (Intel Xeon), summing to 18 min.", "r²SCAN+U relaxation, 9 runs (spin-polarised): from 65 s (24 atoms, 24 k-points, 8 steps) to 5.9 min (48 atoms, 18 k-points, 12 steps) on 16 vCPUs (Intel Xeon), summing to 20 min.", "r²SCAN+U single point with band energies, 2 runs (24 atoms, 168 k-points, spin-polarised): 1.9 min (bands at 31 k-points) and 2.7 min (bands at 140 k-points) on 16 vCPUs (Intel Xeon).", "Together these used 25 vCPU-hours."]}}